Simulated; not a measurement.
{"formula": "LuPtBi", "space_group": "F-43m", "property": "sound speeds, the Debye temperature, and rough estimates of the thermal conductivity", "method": {"name": "Christoffel's equation for sound, starting from the crystal as relaxed in PBE+D3", "program": "dft", "run_in": "PBE+D3", "by_quantity": ["Debye temperature, longitudinal speed of sound, transverse speed of sound: PBE+D3, from the elastic constants"], "in_general": "The elastic constants, from strained cells in the ground state's own method, give the speeds and the Debye temperature. Cahill's model gives the conductivity of a glass, and Slack's formula a rough one for the crystal, with no scattering calculated and the anharmonicity guessed from Poisson's ratio. In our test on 51 measured crystals, with r²SCAN's elastic constants, Slack's was typically off by a factor of 2.6, either way. The ground state's own program gives the stresses. Our own scripts fit the elastic constants to them, and apply the published formulas."}, "values": {"longitudinal_sound_speed_of_a_polycrystal_in_km/s": 3.47, "shear_sound_speed_of_a_polycrystal_in_km/s": 1.82, "Debye_mean_of_the_sound_speeds_in_km/s": 2.04, "highest_sound_speed_in_any_direction_in_km/s": 3.49, "lowest_sound_speed_in_any_direction_in_km/s": 1.78, "acoustic_impedance_of_a_polycrystal_in_MRayl": 46.5, "Debye_temperature_from_the_elastic_constants_in_K": 211, "least_lattice_thermal_conductivity_at_300_K_by_Cahill's_model_in_W/(m_K)": 0.46, "lattice_thermal_conductivity_at_300_K_by_Slack's_formula_in_W/(m_K)": null}, "structure": {"cell": {"a": 6.597}, "sites": [["Lu", "4a", 0, 0, 0], ["Pt", "4c", 0.25, 0.25, 0.25], ["Bi", "4b", 0.5, 0.5, 0.5]], "relaxed_in": "PBE+D3", "starting_structure": "a calculated one from the Materials Project"}, "notes_on_the_results": {"notes": ["Sound, from the elastic constants by the DFT code's PBE+D3: in a polycrystal 3.47 km/s lengthwise and 1.82 in shear, from a bulk modulus of 102 GPa, a shear modulus of 44.5 GPa and a density of 13.40 g/cm³. Its acoustic impedance is 46.5 MRayl.", "The three waves' speeds in km/s are 3.44, 1.85 and 1.85 along a. Over all directions they range from 1.78 to 3.49.", "Debye temperature: 211 K, from a mean speed of 2.04 km/s, which is over the single crystal's directions and weights the slowest waves most.", "Cahill's model gives 0.46 W/(m K) at 300 K for the conductivity that its lattice would have as a glass, which is roughly the least that it could have.", "In PBE+D3 it is a metal, whose electrons carry and scatter heat, so Slack's estimate is left out."]}, "run_times": {"this_calculation": ["PBE+D3 relaxation in a fixed cell for the elastic constants, 2 runs (3 atoms, 16×16×16 k-mesh): 40 s (4 steps) and 2.8 min (5 steps) on 16 vCPUs."]}}